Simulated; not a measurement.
{"formula": "Sr3LaMn4O12", "space_group": "Im-3m", "property": "electric field gradients and quadrupole couplings", "method": {"name": "r²SCAN+U (U = 1.7 eV on Mn)", "program": "dft", "known_error": "In our tests on 74 crystals, none a known magnet or with a U, 83 quadrupole couplings lay typically 10% from the measured ones, but small ones can be far off, and in four salts with nearly degenerate d orbitals Fe's Mössbauer splittings were mostly 1.6 to 3 times too large."}, "notes": ["The gradients are for atoms at rest. Vzz is the tensor's principal value of largest size. A coupling is the size of eQVzz/h, for the isotope's tabulated quadrupole moment Q (Stone, IAEA, INDC(NDS)-0833, 2021).", "The remaining notes are on the crystal's structure and ground state.", "r²SCAN+U can choose the wrong magnetic order, or give one to a crystal that really has none."], "caution": "Some of these results are doubtful; see the notes after them.", "values": {"sites": {"Sr": {"Vzz_1e21_V_per_m2": -1.62, "asymmetry": 0.0, "isotope": "87Sr", "quadrupole_coupling_size_MHz": 12.0, "highest_NQR_line_MHz": 2.0}, "La": {"Vzz_1e21_V_per_m2": -0.45, "asymmetry": 0.0, "isotope": "139La", "quadrupole_coupling_size_MHz": 2.24, "highest_NQR_line_MHz": 0.48}, "Mn": {"Vzz_1e21_V_per_m2": 1.26, "asymmetry": 0.26, "Vzz_axis": "towards a neighbouring O", "isotope": "55Mn", "quadrupole_coupling_size_MHz": 10.1, "highest_NQR_line_MHz": 2.98}, "O": {"Vzz_1e21_V_per_m2": 11.5, "asymmetry": 0.13, "isotope": "17O", "quadrupole_coupling_size_MHz": 7.09, "highest_NQR_line_MHz": 2.12}}}, "structure": {"cell": {"a": 7.665}, "sites": [["Sr", "6b", 0, 0.5, 0.5], ["La", "2a", 0, 0, 0], ["Mn", "8c", 0.25, 0.25, 0.25], ["O", "24h", 0, 0.2467, 0.2467]], "relaxed_in": "r²SCAN+U (U = 1.7 eV on Mn)", "starting_structure": "a calculated one from the Alexandria database"}, "ground_state": {"method": "r²SCAN+U", "program": "dft", "energy_above_hull_meV_per_atom": 10, "magnetic_order": "antiferromagnetic", "kind_of_order_is_decided_in_this_method": false}, "notes_on_the_results": {"notes": ["At Mn, a coarser mesh of k-points changes the gradient by 11%.", "By Löwdin's projections, Mn's d orbitals hold 5.00 electrons, and dxy + dx²−y² − (dxz + dyz)/2 − dz² is +0.09, with z along the axis of Vzz. These counts move charge from anions to cations, so they compare only between sites with like neighbours, and to about 0.03 electron. A positive imbalance makes Vzz more positive, but uneven p orbitals, which aren't counted, often outweigh it.", "At Sr, La and O, a coarser mesh of k-points may change the gradient by up to a quarter, or by 0.04 × 10²¹ V/m² where it is small.", "The gradients are those of the magnetic state, whose order, uneven filling of the orbitals or slight distortion can give a site a gradient or an asymmetry that the structure's symmetry forbids. Where it makes a site's atoms differ, the largest is given. Vzz runs from −1.62 to −0.97 at Sr and from +10.5 to +11.5 at O. An NQR line leaves out the hyperfine field of that order, which would split it.", "The remaining notes are on the crystal's structure and ground state.", "The magnetic order is undecided, since the lowest states are too close to rank with confidence.", "In its magnetic order, a distortion strains the crystal by up to 1.2%, which is averaged out in the structure that is given.", "The electrons with a U may settle in several states, and this is the lowest that a search found in this cell.", "The crystal comes out as a metal with its U, which suits insulators: a U favours moments, and an order of charges or orbitals that would open a gap can be missed."]}, "run_times": {"this_property": ["r²SCAN+U single point with electric field gradients, 2 runs (40 atoms, spin-polarised): 57 s (128 k-points) and 92 s (250 k-points) on 16 vCPUs (Intel Xeon).", "r²SCAN+U single point (40 atoms, 256 k-points, spin-polarised): 1.8 min on 16 vCPUs (Intel Xeon).", "Together these used 69 vCPU-minutes."]}}